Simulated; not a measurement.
{"formula": "Y3Se", "space_group": "P-6m2", "property": "Bader charges", "method": {"name": "r²SCAN+rVV10, with Bader's analysis of the density", "program": "our DFT code", "known_error": "In our tests on over 100 crystals, our DFT code's and VASP's mean charges of an element differed by 0.01 e in the median, and by about 0.3 e at most, in perchlorates, where our DFT code's match a calculation with all the electrons."}, "notes": ["Sites are numbered by element in the order of the structure's list, and are given only where an element's atoms differ by 0.05 e or more.", "A Bader charge is not an oxidation state: in a salt it's usually smaller, and in an alloy it also counts how the atoms share the space.", "Our own script averages the atoms' charges, and gives any maximum of the density on a bond between two like atoms of a non-metal or metalloid to those atoms.", "Electrons between the atoms, as in an electride, count as an atom's unless the density has a maximum there.", "The remaining notes are on the crystal's structure and ground state.", "r²SCAN+rVV10 can give a metal moments that are too large, or that the real one lacks, and can choose the wrong order."], "caution": "The crystal's structure or ground state is in some doubt; see the notes after the results.", "structure": {"cell": {"a": 3.741, "c": 9.639}, "sites": [["Y", "1a", 0, 0, 0], ["Y", "2h", "1/3", "2/3", 0.2978], ["Se", "1b", 0, 0, 0.5]], "relaxed_in": "r²SCAN+rVV10", "starting_structure": "a calculated one from the Alexandria database"}, "values": {"mean_charges_e": {"Y": 0.57, "Se": -1.55}, "charges_of_unlike_sites_e": {"Y1": -0.1, "Y2": 0.9}, "mean_basin_volumes_Å3": {"Y": 28.4, "Se": 30.0}, "electrons_outside_the_atoms_per_formula_unit": 0.15}, "ground_state": {"method": "r²SCAN+rVV10", "program": "our DFT code", "energy_above_hull_meV_per_atom": 88, "magnetic_order": "antiferromagnetic", "kind_of_order_is_decided_in_this_method": false}, "notes_on_the_results": {"notes": ["The density has maxima away from the nuclei, whose 0.15 electrons per formula unit belong to no atom.", "The remaining notes are on the crystal's structure and ground state.", "Another structure of this formula, one from Alexandria in space group R-3m, lies 46 meV per atom below the crystal.", "The magnetic order is undecided, since the lowest states are too close to rank with confidence."]}, "run_times": {"this_property": ["Our DFT code, r²SCAN+rVV10 single point with Bader charges (8 atoms, 1,296 k-points, spin-polarised): 93 s on 16 vCPUs (Intel Xeon)."]}}